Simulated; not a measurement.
{"molecule": "MoMe2", "what": "How dimethylmolybdenum ionises, takes up an electron and breaks into ions, in the gas", "formula": "C2H6Mo", "ligands": {"Me": "methyl"}, "about": "Each species is calculated as one molecule in vacuum, in its lowest form found. Molecules are chosen to fill series, and some have never been made.", "series": ["The ions of MMe2, in the gas", "The ions of MoMeX, in the gas", "The ions of MoX2, in the gas", "The ions of MoOₙMe2, in the gas", "The ions of Mo(NtBu)ₙMe2, in the gas", "The ions of MoCpₙMe2, in the gas", "The ions of MoCp₂₋ₙMeₙ, in the gas", "The ions of MoMeₙ, in the gas", "The ions of MoMe₂₋ₙFₙ, in the gas", "The ions of MoMe₂₋ₙClₙ, in the gas", "Ions by the loss of Me from MMe2, in the gas", "Ions by the loss of Me from MoMeX, in the gas", "Ions by the loss of X from MoMeX, in the gas", "Ions by the loss of X from MoX2, in the gas", "Ions by the loss of Me from MoOₙMe2, in the gas", "Ions by the loss of Me from Mo(NtBu)ₙMe2, in the gas", "Ions by the loss of Me from MoCpₙMe2, in the gas", "Ions by the loss of Me from MoMeₙ, in the gas"], "method": {"program": "PySCF 2.15.1, with density fitting. Our own code converges most of its orbitals, by direct minimisation, moves the atoms, and does some of its sums in a faster order.", "structures": "Relaxed in ωB97X-D3(BJ) and def2-TZVP (def2-SVP on C and H past 12 atoms), with core potentials beyond Kr, and with diffuse s and p functions for an anion. Differences of its forces gave the harmonic vibrations. Hirshfeld's charges and spins rest on spherical, spin-restricted Hartree–Fock atoms in their ground configurations, with fractional fillings.", "search": "A neutral's shapes, conformers and spins were searched with the learned potential OrbMol-v2, and then with DFT. Each ion was relaxed in its likely spins, first in def2-SVP, from the neutral's structure, from forms that the potential proposed and, with up to 8 atoms, from stretched and bent ones. It's the lowest form that any start reached, even if its bonds changed. Other isomers weren't searched for, and may lie lower.", "energies": "Differences of single points on those structures, with all electrons and scalar relativity (X2C), in x2c-TZVPPall with diffuse s, p and d functions (on H, x2c-TZVPall with a diffuse s). Each electronic state is the lowest found in ωB97X-D3(BJ), and the other methods start from it. Open shells are unrestricted, and so is a singlet where that was found to lower it. The main method is ωB97M-V, whose VV10 term is added after convergence, and B2GP-PLYP is a double hybrid. Each species has the spin that is lowest in ωB97M-V, unless all three other functionals put another lower. PBE0, and r²SCAN more so, tend to spread a hole or an extra electron too widely, which makes such ions too stable. An anion counts only if it holds its electron, in ωB97M-V and at its own structure, since the energy of one that doesn't depends on the basis.", "CCSD(T)": "On BHandHLYP's determinant of the same state, in x2c-QZVPPall with diffuse s to f functions (on H, x2c-TZVPPall with diffuse s and p). The empty orbitals are cut to the natural ones with fillings over about 10⁻⁴, and MP2 adds the rest. The valence is correlated, with the outer core of groups 1 to 12 and the filled d shell of groups 13 and 14. It isn't extrapolated to a complete basis.", "shared_terms": "Every method's value includes the same spin–orbit shift, from two-component X2C with Boettger's screening, in a split-valence basis, with 30% exact and 70% non-collinear Slater exchange, whose spin part is scaled where a transition metal's spin would otherwise change. In tests that scaling itself lowered a state by up to 0.14 eV (2% of an ionisation energy), and which states had it isn't recorded. The shift can also miss much of a degenerate level's lowering, which matters most in small radicals of heavy metals. Adiabatic values and thresholds are for 0 K, with the same unscaled zero-point energies. Vertical ones have none. An affinity is positive where the anion lies below the neutral.", "neutrals_whose_search_was_refined_in_PBE0-D3(BJ)_in_dft": ["CH3"]}, "checks_against_measurements": ["On 24 measured vertical ionisation energies of transition metals' compounds (d⁰ and d¹⁰ halides and oxides, metallocenes and two carbonyls), ωB97M-V is off by a mean of 0.22 eV (2.3%), which passes the limit of 5% that was set beforehand, as do its trends. It had no case like this one, so this counts as unchecked.", "On 23 measured adiabatic ionisation energies of transition metals' compounds (small oxides, carbonyls, Cp compounds and three monofluorides), ωB97M-V is off by a mean of 0.22 eV (2.9%), which passes the limit of 5% that was set beforehand, as do its trends. It had no case like this one, so this counts as unchecked.", "On 36 measured adiabatic electron affinities of transition metals' compounds (mostly oxides and carbonyls, with only two halides), ωB97M-V is off by a mean of 0.20 eV (9.8%), which passes the limit of 12% that was set beforehand, as do its trends. It had no case like this one, so this counts as unchecked.", "On 14 measured vertical detachment energies (two thirds of them of metal halides' closed-shell anions), ωB97M-V is off by a mean of 0.13 eV (2.7%), but that is too few to judge. It gave no value for 1 more. Its mean signed error is -2.0%, and its largest is 0.22 eV. Its differences between related molecules are 17% off, and 5 of the 5 that are clearly not zero have the right sign. The other methods' mean errors are PBE0-D3(BJ) 11.1% on 14, r²SCAN-D4 15.0% on 14, B2GP-PLYP-D3(BJ) 5.4% on 14, CCSD(T) 1.2% on 14.", "On 16 measured thresholds of dissociative ionisation (of halomethanes, three hydrides and three carbonyls), ωB97M-V is off by a mean of 0.25 eV (2.1%), which passes the limit of 3% that was set beforehand, as do its trends. It had no case like this one, so this counts as unchecked.", "Vertical affinities and the other thresholds have no check of their own."], "check_of_the_search": "120 of these molecules, of up to 25 atoms, were drawn at random and calculated again from other starts, with twice the search. Of 63 main-group ones, 59 kept their ionisation energies and adiabatic affinity within 0.05 eV (about 0.5% of an ionisation energy), and in 1 a value changed by over 0.2 eV or only one search found the ion. Of 57 with a transition metal, 54 kept their ionisation energies and adiabatic affinity within 0.05 eV (about 0.5% of an ionisation energy), and in none a value changed by over 0.2 eV or only one search found the ion.", "check_in_a_second_code": "Psi4 1.11 repeated ωB97M-V's single points for 56 small molecules drawn at random, from its own first guess and with no search for the electronic state. Of 99 adiabatic ionisation energies and affinities, 88 agree within 0.02 eV (about 0.2% of an ionisation energy, or 1% of an affinity), and 9 differ by over 0.1 eV. In 8 of those Psi4's total energies are the higher, as they would be if it stopped in a higher state. The median difference is 0.3 meV. ", "doubts": ["Some of these results are doubtful; see the notes after them."], "ionisation": {"vertical_ionisation_energy": {"eV": {"ωB97M-V": 7.38, "PBE0-D3(BJ)": 7.49, "r²SCAN-D4": 7.61, "B2GP-PLYP-D3(BJ)": 7.46, "CCSD(T)": 7.55}, "agreement": "They agree on its sign, and span 0.23 eV (3% of ωB97M-V's).", "of_which_eV": {"spin–orbit": -0.01}}, "adiabatic_ionisation_energy": {"eV": {"ωB97M-V": 7.31, "PBE0-D3(BJ)": 7.4, "r²SCAN-D4": 7.53, "B2GP-PLYP-D3(BJ)": 7.38, "CCSD(T)": 7.49}, "agreement": "They agree on its sign, and span 0.22 eV (3% of ωB97M-V's).", "of_which_eV": {"zero-point": 0.0, "spin–orbit": -0.01}}, "the_ion's_relaxation_from_the_neutral's_structure_in_ωB97M-V_eV": -0.08, "the_orbital_that_is_emptied_in_ωB97M-V": {"percent_on": {"Mo 4d": 50, "Mo 5s": 36, "C 2p": 9}, "rms_radius_Å": 1.6, "without_that_electron_it_is_a": "quartet"}}, "attachment": {"vertical_electron_affinity": {"eV": {"ωB97M-V": 0.41, "PBE0-D3(BJ)": 0.26, "r²SCAN-D4": 0.26, "B2GP-PLYP-D3(BJ)": 0.28, "CCSD(T)": 0.47}, "agreement": "They agree on its sign, and span 0.21 eV (51% of ωB97M-V's).", "of_which_eV": {"spin–orbit": 0.0}}, "adiabatic_electron_affinity": {"eV": {"ωB97M-V": 0.53, "PBE0-D3(BJ)": 0.47, "r²SCAN-D4": 0.36, "B2GP-PLYP-D3(BJ)": 0.48, "CCSD(T)": 0.65}, "agreement": "They agree on its sign, and span 0.29 eV (55% of ωB97M-V's).", "of_which_eV": {"zero-point": 0.09, "spin–orbit": 0.0}}, "anion's_vertical_detachment_energy": {"eV": {"ωB97M-V": 1.84, "PBE0-D3(BJ)": 2.04, "r²SCAN-D4": 2.09, "B2GP-PLYP-D3(BJ)": 1.98, "CCSD(T)": 2.09}, "agreement": "They agree on its sign, and span 0.25 eV (14% of ωB97M-V's).", "of_which_eV": {"spin–orbit": -0.04}}, "the_ion's_relaxation_from_the_neutral's_structure_in_ωB97M-V_eV": -0.03, "the_extra_electron's_orbital_in_the_relaxed_anion_in_ωB97M-V": {"percent_on": {"Mo 4d": 48, "Mo 5s": 47}, "rms_radius_Å": 1.8, "without_that_electron_it_is_a": "quintet"}}, "breaking": {"a_threshold_is": "The least energy that an electron has to bring, for two parts at rest in their lowest forms. An ion can appear later than that, since no barrier or rate of breaking is calculated, and attachment happens only at the molecule's resonances, which aren't calculated either. A negative threshold means that the step gives out energy. To break a bond into neutrals or an ion pair, an electron usually has to excite the molecule first, which can take several eV more than the energy given. Only the breaks that are listed were calculated, and another, such as one within a ligand or the loss of H2 or HX, may need less.", "breaks": [{"parts": [{"species": "MoMe", "name": "methylmolybdenum", "spins": {"MoMe": "sextet", "MoMe⁺": "quintet", "MoMe⁻": "quintet"}, "in_ωB97M-V_eV": {"adiabatic ionisation energy": 7.16, "adiabatic electron affinity": 0.58}}, {"species": "CH3", "name": "methyl radical", "spins": {"CH3": "doublet", "CH3⁺": "singlet", "CH3⁻": "singlet"}, "in_ωB97M-V_eV": {"adiabatic ionisation energy": 9.74, "adiabatic electron affinity": 0.05}}], "thresholds": [{"bond dissociation energy at 0 K": "MoMe2 → MoMe + CH3", "eV": {"ωB97M-V": 2.36, "PBE0-D3(BJ)": 2.28, "r²SCAN-D4": 2.2, "B2GP-PLYP-D3(BJ)": 2.32, "CCSD(T)": 2.3}, "agreement": "They agree on its sign, and span 0.16 eV (7% of ωB97M-V's).", "of_which_eV": {"zero-point": -0.13, "spin–orbit": 0.0}}, {"dissociative ionisation": "e⁻ + MoMe2 → MoMe⁺ + CH3 + 2 e⁻", "eV": {"ωB97M-V": 9.51, "PBE0-D3(BJ)": 9.63, "r²SCAN-D4": 9.75, "B2GP-PLYP-D3(BJ)": 9.57, "CCSD(T)": 9.66}, "agreement": "They agree on its sign, and span 0.24 eV (3% of ωB97M-V's).", "of_which_eV": {"zero-point": -0.13, "spin–orbit": 0.0}, "dissociation_energy_of_MoMe2⁺_into_these_in_ωB97M-V_eV": 2.2}, {"dissociative ionisation": "e⁻ + MoMe2 → MoMe + CH3⁺ + 2 e⁻", "eV": {"ωB97M-V": 12.09, "PBE0-D3(BJ)": 12.28, "r²SCAN-D4": 12.35, "B2GP-PLYP-D3(BJ)": 12.1, "CCSD(T)": 12.11}, "agreement": "They agree on its sign, and span 0.26 eV (2% of ωB97M-V's).", "of_which_eV": {"zero-point": -0.09, "spin–orbit": 0.0}, "dissociation_energy_of_MoMe2⁺_into_these_in_ωB97M-V_eV": 4.78}, {"dissociative attachment": "e⁻ + MoMe2 → MoMe⁻ + CH3", "eV": {"ωB97M-V": 1.77, "PBE0-D3(BJ)": 1.93, "r²SCAN-D4": 1.85, "B2GP-PLYP-D3(BJ)": 1.87, "CCSD(T)": 1.67}, "agreement": "They agree on its sign, and span 0.26 eV (15% of ωB97M-V's).", "of_which_eV": {"zero-point": -0.15, "spin–orbit": 0.0}, "dissociation_energy_of_MoMe2⁻_into_these_in_ωB97M-V_eV": 2.31}, {"dissociative attachment": "e⁻ + MoMe2 → MoMe + CH3⁻", "eV": {"ωB97M-V": 2.3, "PBE0-D3(BJ)": 2.36, "r²SCAN-D4": 2.33, "B2GP-PLYP-D3(BJ)": 2.37, "CCSD(T)": 2.25}, "agreement": "They agree on its sign, and span 0.12 eV (5% of ωB97M-V's).", "of_which_eV": {"zero-point": -0.16, "spin–orbit": 0.0}, "dissociation_energy_of_MoMe2⁻_into_these_in_ωB97M-V_eV": 2.83}, {"ion pair": "e⁻ + MoMe2 → MoMe⁺ + CH3⁻ + e⁻", "eV": {"ωB97M-V": 9.46, "PBE0-D3(BJ)": 9.71, "r²SCAN-D4": 9.88, "B2GP-PLYP-D3(BJ)": 9.62, "CCSD(T)": 9.61}, "agreement": "They agree on its sign, and span 0.42 eV (4% of ωB97M-V's).", "of_which_eV": {"zero-point": -0.16, "spin–orbit": 0.0}}]}], "notes": ["In ωB97M-V the lowest dissociative ionisation here is e⁻ + MoMe2 → MoMe⁺ + CH3 + 2 e⁻, at 9.51 eV. It's the lowest in the other methods too.", "In ωB97M-V the lowest dissociative attachment here is e⁻ + MoMe2 → MoMe⁻ + CH3, at 1.77 eV. It's the lowest in the other methods too."]}, "structures": [{"species": "MoMe2", "spin": "quintet", "⟨S²⟩_in_ωB97M-V": 6.03, "spins_relaxed": ["singlet", "triplet", "quintet"], "starts_relaxed": {"by the learned potential": 30, "by DFT": 3}, "in_ωB97X-D3(BJ)": {"parts": [{"part": "Mo", "count": 1, "Hirshfeld_charge_e": 0.44, "Hirshfeld_spin": 3.82}, {"part": "Me", "count": 2, "distances_Å": {"Mo–C": 2.107}, "Hirshfeld_charge_e": -0.22, "Hirshfeld_spin": 0.09}], "angles_degrees": {"C–Mo–C": [117]}, "zero_point_energy_eV": 1.868, "atoms_Å": "Mo 0.000 0.000 0.000; C 2.051 -0.429 0.219; H 2.240 -1.482 0.456; H 2.534 -0.211 -0.747; H 2.535 0.192 0.982; C -1.209 -0.256 1.706; H -0.928 0.410 2.529; H -1.204 -1.287 2.077; H -2.243 -0.010 1.413"}}, {"species": "MoMe2⁺", "spin": "quartet", "⟨S²⟩_in_ωB97M-V": 3.79, "spins_relaxed": ["doublet", "quartet", "sextet"], "starts_relaxed": {"by the learned potential": 32, "by DFT": 5}, "in_ωB97X-D3(BJ)": {"parts": [{"part": "Mo", "count": 1, "Hirshfeld_charge_e": 1.01, "Hirshfeld_spin": 2.9}, {"part": "Me", "count": 2, "distances_Å": {"Mo–C": 2.047}, "Hirshfeld_charge_e": 0.0, "Hirshfeld_spin": 0.05}], "angles_degrees": {"C–Mo–C": [114]}, "zero_point_energy_eV": 1.868, "atoms_Å": "Mo 0.000 0.000 0.000; C 1.976 -0.469 0.262; H 2.059 -1.527 0.542; H 2.538 -0.301 -0.665; H 2.397 0.163 1.054; C -1.150 -0.299 1.667; H -0.792 0.353 2.474; H -1.078 -1.351 1.972; H -2.201 -0.061 1.457"}}, {"species": "MoMe2⁻", "spin": "sextet", "⟨S²⟩_in_ωB97M-V": 8.76, "spins_relaxed": ["doublet", "quartet", "sextet"], "electronic_energies_of_other_low_spins_over_this_one_eV": {"quartet": {"ωB97M-V": -0.02, "PBE0-D3(BJ)": 0.11, "r²SCAN-D4": 0.02, "B2GP-PLYP-D3(BJ)": 0.08}}, "starts_relaxed": {"by the learned potential": 42, "by DFT": 6}, "in_ωB97X-D3(BJ)": {"parts": [{"part": "Mo", "count": 1, "Hirshfeld_charge_e": 0.05, "Hirshfeld_spin": 4.69}, {"part": "Me", "count": 2, "distances_Å": {"Mo–C": 2.304}, "Hirshfeld_charge_e": -0.52, "Hirshfeld_spin": 0.15}], "angles_degrees": {"C–Mo–C": [180]}, "zero_point_energy_eV": 1.782, "atoms_Å": "Mo 0.000 0.000 0.000; C 2.036 -0.051 -1.077; H 2.491 -1.057 -1.087; H 1.971 0.261 -2.134; H 2.784 0.614 -0.611; C -2.035 0.050 1.081; H -2.042 0.731 1.950; H -2.338 -0.937 1.469; H -2.860 0.385 0.429"}}], "notes_on_the_results": {"doubts": ["The methods disagree on the spin of MoMe2⁻: the quartet is lower in ωB97M-V, by up to 0.02 eV. The relaxed MoMe2⁻ is taken as the sextet in every method.", "In the reference determinant of B2GP-PLYP-D3(BJ), MoMe⁻ is a mixture of spins (⟨S²⟩ is 6.60, against 6.00 for a pure quintet), which makes B2GP-PLYP-D3(BJ) less sure.", "In ωB97M-V, MoMe2⁻ at the neutral's structure is a mixture of spins (⟨S²⟩ is 4.13, against 3.75 for a pure quartet), and no energy is corrected for that.", "In r²SCAN-D4, MoMe2 at the anion's structure slid away from the electronic state that it started in."]}, "run_times": ["search over shapes, conformers and spins, with the learned potential OrbMol-v2, 2 runs (5 to 9 atoms): 14 to 23 s each on 4 vCPUs (AMD EPYC).", "ωB97X-D3(BJ) relaxations of a neutral species, with its vibrations, and its single points in four functionals and with spin–orbit coupling, and its ions at that structure, its Hartree–Fock orbitals and its dipole in small fields, in PySCF, 3 runs (4 to 9 atoms): 35 to 789 s each on 4 vCPUs (AMD EPYC).", "CCSD(T) in a quadruple-zeta basis, in PySCF, 9 runs (5 to 9 atoms): 94 to 581 s each on 8 vCPUs (AMD EPYC, Intel Xeon).", "search over the ions' shapes, conformers and spins, with the learned potential OrbMol-v2, 3 runs (4 to 9 atoms): 24 to 54 s each on 4 vCPUs (AMD EPYC).", "ωB97X-D3(BJ) relaxations of a cation, with its vibrations, and its single points in four functionals and with spin–orbit coupling, in PySCF, 3 runs (4 to 9 atoms): 17 to 425 s each on 4 vCPUs (AMD EPYC, Intel Xeon).", "ωB97X-D3(BJ) relaxations of an anion, with its vibrations, and its single points in four functionals and with spin–orbit coupling, in PySCF, 3 runs (4 to 9 atoms): 29 to 821 s each on 4 vCPUs (AMD EPYC, Intel Xeon).", "CCSD(T) in a quadruple-zeta basis, in PySCF, 3 runs (4 atoms): 9 to 14 s each on 4 vCPUs (AMD EPYC)."]}